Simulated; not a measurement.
{"formula": "FeZrF6", "space_group": "Immm", "property": "dielectric response", "method": {"name": "r²SCAN+U (U = 2.5 eV on Fe) finite displacements for the vibrations and the Born charges, by forces and Berry phases, and HSE06 perturbation theory for the electronic permittivity, at 0 K, in its magnetic order and averaged over that order's domains", "program": "dft", "known_error": "In our tests of this method on magnetic insulators in which HSE06 gave a value, most of them with a U, the electronic permittivity was typically 5% from the measured one (12 crystals, whose mean errors reached 10%), and the static one typically 7% (15, many measured at room temperature, whose mean errors reached 21%)."}, "notes": ["Perturbation theory here doesn't take r²SCAN with spin, so the electronic permittivity is HSE06's, on the same structure.", "The indices and the reflectance, at normal incidence, hold well below the gap and above the vibrations, and the polarisability is by Clausius and Mossotti's relation. A single permittivity is a mean over directions, and the single index and the reflectance follow from the mean electronic permittivity. The principal indices are listed lowest first, and the birefringence is their spread.", "Tensors have x along a and y in the plane of a and b, and a Born tensor is that of the atom at its site's listed position, with a row for each direction of the field. An element's sites are numbered in the structure's order.", "The listed frequencies are harmonic, at Γ and transverse, with each degenerate set given once, and a negative one is imaginary. Stability away from Γ wasn't calculated.", "The remaining notes are on the crystal's structure and ground state.", "In our tests on five chlorides and bromides, the gap in r²SCAN with a U was up to 1.5 eV too narrow. We have tested no fluoride, whose gap may be several eV too narrow.", "r²SCAN+U can choose the wrong magnetic order, or give one to a crystal that really has none.", "With a U, an order of the d orbitals can distort a crystal far more than it really does."], "caution": "Some of these results are doubtful; see the notes after them.", "structure": {"cell": {"a": 5.681, "b": 5.828, "c": 8.191}, "sites": [["Fe", "2a", 0, 0, 0], ["Zr", "2c", 0.5, 0.5, 0], ["F", "4i", 0, 0, 0.255], ["F", "8n", 0.2492, 0.2553, 0]], "relaxed_in": "r²SCAN+U (U = 2.5 eV on Fe)", "starting_structure": "a calculated one from the Materials Project"}, "values": {"static_permittivity": 5.86, "electronic_permittivity": 2.05, "ionic_permittivity": 3.81, "refractive_index": 1.43, "principal_refractive_indices": [1.426, 1.432, 1.436], "birefringence": 0.01, "reflectance_below_the_gap": 0.031, "electronic_polarisability_Å3_per_formula_unit": 8.39, "static_permittivity_tensor": [[6.45, 0, 0], [0, 5.79, 0], [0, 0, 5.34]], "electronic_permittivity_tensor": [[2.05, 0, 0], [0, 2.03, 0], [0, 0, 2.06]], "born_charges_e": [{"site": "Fe", "mean": 2.54, "tensor": [[2.58, 0, 0], [0, 2.61, 0], [0, 0, 2.41]]}, {"site": "Zr", "mean": 4.72, "tensor": [[4.74, 0, 0], [0, 4.68, 0], [0, 0, 4.75]]}, {"site": "F1", "mean": -1.2, "tensor": [[-0.59, 0, 0], [0, -0.63, 0], [0, 0, -2.38]]}, {"site": "F2", "mean": -1.21, "tensor": [[-1.54, -0.91, 0], [-0.88, -1.51, 0], [0, 0, -0.6]]}], "infrared_active_frequencies_cm-1": [119, 124, 178, 182, 190, 271, 277, 289, 497, 510, 511], "permittivity_that_each_adds": [0.23, 0.05, 0.82, 0.81, 0.71, 0.01, 0.01, 0.01, 0.4, 0.38, 0.37], "other_optical_frequencies_cm-1": [-25, -23, -22, 134, 225, 231, 236, 252, 489, 651], "highest_polar_longitudinal_frequency_cm-1": 650}, "ground_state": {"method": "r²SCAN+U", "program": "dft", "energy_above_hull_meV_per_atom": 22, "magnetic_order": "antiferromagnetic"}, "notes_on_the_results": {"notes": ["Of the 3.81 that the ions add to the mean permittivity, 0.82 comes from the vibration at 178 cm⁻¹ (kinetic energy 69% F and 22% Fe), 0.81 from that at 182 cm⁻¹ (70% F, 18% Fe and 12% Zr) and 0.71 from that at 190 cm⁻¹ (68% F, 22% Fe and 10% Zr).", "The lowest optical vibration's kinetic energy is 100% F, and the highest one's 100% F.", "The lowest frequency is too near zero to tell whether the crystal would distort, since for such a vibration a real one under 29 cm⁻¹ can't be told from an imaginary one.", "By site, the lowest vibration's kinetic energy is 100% F2.", "The structure's symmetry forbids piezoelectricity.", "For comparison, the crystal was relaxed again and calculated wholly in PBEsol, with a U of 3.5 eV on Fe. Its volume there is 0.4% smaller. Its gap on the k-mesh is then 3.02 eV. That gives a mean electronic permittivity of 2.25 and a static one of 6.37, with the lowest vibration at 17 cm⁻¹. That relaxation, and any run in PBEsol with phonons or Berry phases, count in this record's times, but not in its values.", "The remaining notes are on the crystal's structure and ground state.", "The crystal's relaxation began in space group Fm-3m with 8 atoms in the primitive cell, and didn't keep that symmetry."]}, "run_times": {"this_property": ["r²SCAN+U finite-difference Γ-point phonons with their ground state (16 atoms, 32 k-points, spin-polarised): 6.4 min on 16 vCPUs (Intel Xeon).", "r²SCAN+U single point with Berry-phase polarisation, 15 runs (16 atoms, 4×4×4 k-mesh, spin-polarised): 10 to 42 s each on 16 vCPUs, summing to 6.7 min.", "HSE06 single point (16 atoms, 15 k-points, spin-polarised): 2.2 min on 16 vCPUs (AMD EPYC).", "HSE06 DFPT permittivity and Born charges with their ground state (16 atoms, 15 k-points, spin-polarised): 4.2 min on 32 vCPUs (AMD EPYC).", "PBEsol+U single point, 4 runs (16 atoms, spin-polarised): from 8 s (24 k-points, light settings) to 18 s (32 k-points) on 4 vCPUs (AMD EPYC), summing to 47 s.", "PBEsol+U search for the lowest filling of the orbitals, 2 runs (16 atoms, 15 k-points, spin-polarised, light settings): 7 to 55 s each on 4 vCPUs (AMD EPYC).", "PBEsol+U relaxation, 2 runs (16 atoms, spin-polarised): 13 s (32 k-points, 6 steps) and 15 s (160 k-points, 2 steps) on 16 vCPUs (AMD EPYC).", "PBEsol+U single point with band energies, 2 runs (16 atoms, 160 k-points, spin-polarised): 11 s (bands at 19 k-points) and 23 s (bands at 80 k-points) on 16 vCPUs (AMD EPYC).", "PBEsol+U DFPT Γ-point phonons, permittivity and Born charges with their ground state (16 atoms, 32 k-points, spin-polarised): 10 min on 16 vCPUs (AMD EPYC).", "Together these used 9.4 vCPU-hours."]}}